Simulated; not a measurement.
{"formula": "La2Rh3AuGe4", "space_group": "P-4m2", "property": "optical response and colour of a metal", "method": {"name": "r²SCAN", "program": "dft", "known_error": "In our tests on 21 metals, its reflectance near 633 nm missed the measured one by 4 percentage points in the median, but by 19 to 28 in copper, TiN and AuAl₂, and in an earlier test by 38 in VN."}, "notes": ["The spectrum is that of independent particles, without local fields or spin–orbit coupling. The free electrons' damping isn't calculated, but taken as 0.1 eV. The transitions between bands are smeared by 0.1 eV, and their lifetimes, which would smooth peaks and dips, are left out.", "A reflectance is a flat surface's at normal incidence, and the colour is that of its mirror reflection in daylight. They and ε are means over polarisations. The film is free-standing and has that mean ε, and the sunlight is AM1.5G. The sphere is far smaller than the wavelength, and a value for a range is a mean over photon energy.", "r²SCAN misplaces the f levels of La, so the transitions from or to them are unreliable.", "The lowest plasmon is taken as the first energy at which ε₁ rises through zero with an ε₂ under 2, or under 5 if that zero is sharp. The strongest peak of energy loss can lie far higher. Over 8 eV ε₁ often grazes zero, so the plasmon can be many eV wide, and another zero could have counted. Its energy hasn't been tested against measurement."], "values": {"unscreened_plasma_energy_of_free_electrons_eV": 4.05, "least_unscreened_plasma_energy_over_polarisations_eV": 2.33, "polarisation_of_plasmon_and_onset": "across c", "lowest_plasmon_eV": 14.96, "interband_onset_eV": null, "reflectance_percent": {"450 nm": 43, "550 nm": 43, "633 nm": 49, "650 nm": 50}, "permittivity_at_633_nm": {"ε1": -2.4, "ε2": 11}, "interband_ε2": {"0.5 eV": 82, "0.75 eV": 58, "1 eV": 33, "1.25 eV": 24, "1.5 eV": 14, "2 eV": 11, "3 eV": 9.1, "5 eV": 7.7}, "plasmonic_quality_−ε1/ε2_at_633_nm": 0.21, "colour_CIELAB": {"L*": 72, "a*": 5, "b*": 2, "C*": 5}, "sunlight_absorbed_by_an_opaque_piece_percent": 41, "daylight_through_a_10_nm_film_percent": 39, "width_of_hyperbolic_range_eV": 0.0, "absorption_of_a_small_sphere_in_water_um2_per_um3": {"400 to 700 nm": 22, "700 to 1350 nm": 6.8}, "mean_interband_ε2_from_800_to_2500_nm": 39}, "structure": {"cell": {"a": 4.36, "c": 10.093}, "sites": [["La", "2g", 0, 0.5, 0.2592], ["Rh", "1a", 0, 0, 0], ["Rh", "2g", 0, 0.5, 0.6204], ["Au", "1b", 0.5, 0.5, 0], ["Ge", "1c", 0.5, 0.5, 0.5], ["Ge", "1d", 0, 0, 0.5], ["Ge", "2g", 0, 0.5, 0.8624]], "relaxed_in": "r²SCAN", "starting_structure": "a calculated one from the Alexandria database"}, "ground_state": {"method": "r²SCAN", "program": "dft", "energy_above_hull_meV_per_atom": 57, "magnetic_order": "none"}, "notes_on_the_results": {"notes": ["The free electrons' plasma energy is 4.05 eV (4.7 across c and 2.3 along c). The plasmon is given for light polarised across c, where the crystal conducts best. That polarisation's ε₁ first rises through zero at 2.30 eV, but with an ε₂ of 9.6 that is too damped to count as a plasmon. The lowest zero that is sharp, or has little loss, is the plasmon at 14.96 eV.", "For light polarised across c, the ε₂ of the transitions between bands is already over 1 at 0.3 eV, the lowest energy that is looked at, so no onset is given. A clear window, in which it stays under 1 just above the plasmon, is looked for only where the plasmon lies under 5 eV.", "At 633 nm, depending on the polarisation, it reflects 48% across c and 51% along c, a contrast of 3 points.", "The absorption of a small sphere of it in water has no strong, clear peak between 0.5 and 5 eV, but rises to 52 μm² per μm³ by 5 eV. The sphere's plasmon needs ε₁ near −3.5 and a small ε₂.", "From 4.62 eV to 5.10 eV, ε₁ is negative for one polarisation and positive for another, and that is the widest of several such stretches. But to count as hyperbolic it has to be larger in size than ε₂ in both, and no such range is 0.05 eV wide. Within that stretch it comes nearest at 4.92 eV, where ε is 1.6 + 7.9i across c and −1.1 + 8.2i along c."]}, "run_times": {"this_property": ["r²SCAN single point with independent-particle optics (10 atoms, 294 k-points, 147-point k-mesh for the optics, 173 bands, k·p interpolation between the k-points): 69 s on 4 vCPUs (AMD EPYC)."]}}